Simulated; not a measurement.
{"formula": "NiIrZnSn", "space_group": "F-43m", "property": "orbital make-up of the electronic states", "method": {"name": "r²SCAN, with Löwdin's projections of the states", "program": "our DFT code", "known_error": "In our tests on 61 crystals, our DFT code and VASP agreed within 0.05 eV on a centre and 1 point on a share nine times in ten, but another choice of orbitals often changes a share by 10 to 60% of itself, and typically moves a centre by 0.1 eV, or by 0.3 for an early metal's d and 0.7 for a metal's p."}, "notes": ["Our DFT code projects the states on free atoms' orbitals, made orthogonal by Löwdin's method, and our own script averages over energy, so counts and shares are approximate.", "A shell's centre is the mean energy of the middle 80% of its filled states, over all its element's atoms, and its marks are the means around their 10% and 90% points. Its count includes its share of the bonds, so a formally empty shell has one too.", "In our tests against measurement (in arXiv:1505.05245 and arXiv:2007.11150), r²SCAN put the d states of Zn and Cd 1.6 to 3.2 eV too high.", "Energies are from the Fermi level, and states are counted down to −12 eV, or −17 for Zn 3d, Sn 5s and Sn 5p. A shell may have gaps between its marks, so its centre is a mean and needn't be a level. Weight in a distant band can pull a mark far out, and the centre too.", "Densities of states are of both spins, and are converged to about 5%, except beside narrow peaks and in dips. Those at the Fermi level are averaged over about 0.1 eV, so beside a steep edge they take in its tail.", "The rest of the states lies in shells that aren't named, such as most elements' outer s, or in no orbital, as between the atoms. Most metals' empty p shells aren't projected on, so their neighbours' counts and shares take in part of that weight.", "These states are calculated without spin–orbit coupling, which would split Ir 5d and Sn 5p."], "caution": "The crystal's structure or ground state is in some doubt; see the notes after the results.", "structure": {"cell": {"a": 6.155}, "sites": [["Ni", "4a", 0, 0, 0], ["Ir", "4b", 0.5, 0.5, 0.5], ["Zn", "4c", 0.25, 0.25, 0.25], ["Sn", "4d", 0.75, 0.75, 0.75]], "relaxed_in": "r²SCAN", "starting_structure": "a calculated one from the Alexandria database"}, "values": {"filled_shells": {"Ni 3d": {"electrons_per_atom": 9.0, "centre_eV": -1.88, "lower_mark_eV": -3.5, "upper_mark_eV": -0.9}, "Ir 5d": {"electrons_per_atom": 8.4, "centre_eV": -3.11, "lower_mark_eV": -5.8, "upper_mark_eV": -1.2}, "Zn 3d": {"electrons_per_atom": 10.0, "centre_eV": -7.76, "lower_mark_eV": -8.0, "upper_mark_eV": -7.0}, "Sn 5s": {"electrons_per_atom": 1.4, "centre_eV": -9.17, "lower_mark_eV": -11.0, "upper_mark_eV": -5.1}, "Sn 5p": {"electrons_per_atom": 3.1, "centre_eV": -4.89, "lower_mark_eV": -7.9, "upper_mark_eV": -1.7}}, "states_at_the_fermi_level_per_eV_per_atom": 0.58, "mean_states_per_eV_per_atom_in_ranges_from_the_fermi_level": {"−1.5 to 0 eV": 0.69, "−0.3 to 0 eV": 0.61, "0 to 0.3 eV": 0.51, "0 to 1.5 eV": 0.37}, "shares_at_the_fermi_level_percent": {"Ni 3d": 36, "Ir 5d": 32, "Sn 5p": 16, "Sn 5s": 2, "the rest": 13}, "states_at_the_fermi_level_per_eV_per_atom_of_its_element": {"Ni 3d": 0.84, "Ir 5d": 0.74, "Zn 3d": 0.01, "Sn 5s": 0.049, "Sn 5p": 0.37}}, "ground_state": {"method": "r²SCAN", "program": "our DFT code", "energy_above_hull_meV_per_atom": 119, "magnetic_order": "ferromagnetic", "kind_of_order_is_decided_in_this_method": false}, "notes_on_the_results": {"notes": ["Within 1.5 eV of the Fermi level the density of states, per eV and atom and averaged over about 0.1 eV, is highest (2.63) at the lower end of that range. Within 1.5 eV of the Fermi level it is lowest (0.26) at +1.30 eV.", "The remaining notes are on the crystal's structure and ground state.", "The magnetic order is undecided, since the lowest states are too close to rank with confidence. DFT often gives a metal weak moments that the real one lacks, so this one's may not be real."]}, "run_times": {"this_property": ["Our DFT code, r²SCAN single point with density of states, 2 runs (4 atoms, 19×19×19 k-mesh for the density of states, spin-polarised): 97 s (10×10×10 k-mesh) and 2.4 min (15×15×15 k-mesh) on 4 vCPUs (Intel Xeon)."]}}